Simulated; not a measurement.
{"formula": "Sr2SiS4", "space_group": "P2_1/m", "property": "band gap", "method": {"name": "HSE06, without phonons or spin–orbit coupling, but for the values that name the coupling", "program": "dft", "known_error": "In our tests on 150 semiconductors to which it gave 1 to 4 eV, HSE06 missed the measured gap by 0.3 eV on average, and was up to about 1 eV too narrow in ionic ones."}, "notes": ["Coordinates of k are in the reciprocal axes of the conventional cell."], "caution": "The crystal's structure or ground state is in some doubt; see the notes after the results.", "values": {"band_gap_eV": 3.96, "gap_type": "indirect", "valence_top_at": "Γ", "conduction_bottom_at": "zone-boundary point k = (0.5, 0, 0)", "least_direct_gap_eV": 4.16, "least_direct_gap_at": "zone-boundary point k = (0.5, 0, 0)", "band_gap_with_spin_orbit_eV": 3.95}, "measured": ["The measured optical gap is about 4.35 eV, the onset of absorption, at an unstated temperature, by diffuse reflectance, on a powder, taken here to be of the form with space group P2_1/m (Parmentier et al., Materials, 2013).", "A measured optical gap includes the effect of vibrations, which usually narrow it, by as much as 1 eV in the widest gaps. The exciton's binding lowers it too, and only some calculations include that. It can lie above a calculated one where the gap is indirect or forbidden, or where it is read from a Tauc plot, which depends on the kind of transition that is assumed.", "Measured: band gap 4.35 eV (monoclinic P21/m, powder, diffuse reflectance)."], "structure": {"cell": {"a": 6.605, "b": 6.658, "c": 8.256, "beta": 108.23}, "sites": [["Sr", "2e", 0.2163, 0.25, 0.0485], ["Sr", "2e", 0.2749, 0.25, 0.5706], ["Si", "2e", 0.7787, 0.25, 0.2031], ["S", "2e", 0.583, 0.25, 0.3647], ["S", "2e", 0.6129, 0.25, 0.938], ["S", "4f", 0.0103, 0.5016, 0.7373]], "relaxed_in": "r²SCAN", "starting_structure": "a calculated one from the Materials Project"}, "ground_state": {"method": "r²SCAN", "program": "dft", "energy_above_hull_meV_per_atom": 0, "band_gap_eV": 3.4, "magnetic_order": "none"}, "notes_on_the_results": {"notes": ["The gap with spin–orbit coupling is HSE06's, less the 0.01 eV that the coupling takes from the gap in r²SCAN on this structure.", "The remaining notes are on the crystal's structure and ground state.", "Learned potentials relaxed some other structures of this formula and put them higher, and DFT didn't calculate them, so one may still be lower."]}, "run_times": {"this_property": ["HSE06 single point with band energies (14 atoms, 3×3×3 k-mesh, bands at 2 k-points): 52 s on 16 vCPUs (AMD EPYC).", "r²SCAN+SOC single point with band energies (14 atoms, 24 k-points, with a search for the band edges): 5.8 min on 16 vCPUs (Intel Xeon).", "Together these used 1.8 vCPU-hours.", "Of these, the runs added for a study of the band edges with spin–orbit coupling used 94 vCPU-minutes."]}}